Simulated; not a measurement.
{"reaction": "[Cu(C₂H₈N₂)(H₂O)]⁺ + C₂H₈N₂ ⇌ [Cu(C₂H₈N₂)₂]⁺ + H₂O", "what": "Binding of C₂H₈N₂, to give Cu(I) with 2 × ethylenediamine, at a net charge of +1", "ligand": {"name": "ethylenediamine", "as_a_neutral_molecule": "C₂H₈N₂", "SMILES_without_its_movable_protons,_and_with_its_donors_numbered": "[NH2:1]CC[NH2:2]"}, "about": "An equilibrium in water at 25 °C and infinite dilution, of the sort that decides what wet etches, cleans and polishes dissolve and keep in solution. A complex here has one central atom, and is given in its lowest form found, with whatever number of bound waters that has. Ions and ligands are crossed to fill series, so many of these species would really precipitate, polymerise or react further, or form too slowly to be seen, and none of that is considered.", "series": ["Binding of C₂H₈N₂, to give M(I) with 2 × ethylenediamine, at a net charge of +1", "Binding of L, with a charge of 0, to give Cu(I) with 2 × L, at a net charge of +1", "Binding of C₂H₈N₂, to give Cu(I) with n × ethylenediamine, at a net charge of +1"], "method": {"solvent": "There are two models of the water, both inside a continuum. The fuller one gives each solute 12 explicit outer waters, beyond any that are bound to its centre. The other has no outer waters. The continuum has no hydrogen bonds, and hydrates small or highly charged ions too weakly, so without outer waters a reaction that neutralises charge is often too favourable by many powers of ten.", "structures": "The learned potential OrbMol-v2, with a cheap continuum and corrections from DFT, searched the number of bound waters, the donors, the protons' places, the shape and the conformation. The lowest forms were then relaxed in B3LYP-D4 by PySCF, in C-PCM water with SMD's radii, with def2-SVP on H to F, def2-TZVP on heavier atoms (less the main groups' f functions), and diffuse functions on N, chalcogens and halogens. They were ranked by their free energy in ωB97M-V, the main method, less 8 kJ/mol for each bound water, which is our estimate of its gain from outer waters. The lowest was given outer waters, as were any close second and any likely form with one or two more bound waters, which may last only among outer ones. The lowest of those was then taken, by that method and the potential's vibrations, or by DFT's own where those were in doubt. It's used in every method. The model with no outer waters uses the form from which that cluster was begun, which needn't be its own lowest. Except under its clusters, a species is described below as it is with no outer waters.", "outer_waters": "The learned potential searched about 250 arrangements of the outer waters on that form, and B3LYP-D4 relaxed the whole of the likeliest cluster in which the solute keeps its protons and ligands. Its vibrations are from one-sided differences of DFT's forces, less the potential's estimate of their anharmonic error. A solute X has the chemical potential of X(H₂O)₁₂, less that of (H₂O)₁₂ at a twelfth of the liquid's concentration. One minimum so stands for the liquid's many arrangements. Bound waters may come off as it relaxes, which leaves more than 12 outer ones, and those further ones are subtracted at water's own chemical potential. The solute's conformation isn't searched again among the waters, so it may keep an inner hydrogen bond that they would really open. A free ligand, or an ion with only water's ligands, usually has the mean of two or three independent searches. Any CCSD(T) value with outer waters is ωB97M-V's, plus what CCSD(T) changes in the reaction without them, in which each proton is for this counted as H₃O⁺ less H₂O. There is none if a species has another form among the waters.", "free_energies": "All methods share the terms for nuclear motion: a rigid rotor with B3LYP-D4's unscaled harmonic vibrations, from differences of its forces, with Grimme's free-rotor entropy for modes under about 100 cm⁻¹. Small imaginary wavenumbers, which waters' nearly free turns often give, count as real. The terms include the spin's multiplicity and the symmetry number, which for a complex and its clusters is that of its donors on the nearest ideal polyhedron, halved if it's chiral and its ligand isn't. A linear complex has the whole molecule's, if that is larger. Other forms, conformers and orbital degeneracy aren't counted. Solutes are at 1 mol/L, and water is the pure liquid.", "energies": "Final energies are single points by PySCF, in the def2-TZVPD basis with density fitting, in SMD's continuum of water at 25 °C, with SMD18's radii for Br and I and at least 2 Å for each metal. Elements past Kr have def2's scalar-relativistic core potentials, and there is no other relativity, no spin–orbit coupling and no counterpoise correction. The second continuum is C-PCM, with 1.2 times the van der Waals radii (1.32 Å for H, and at least 2.4 Å for metals) and no surface tensions. The values in a vacuum are on the same structures. There most ions with two or more negative charges don't bind their last electrons, which only the basis holds in. CCSD(T) is a composite estimate of its basis limit in a vacuum, with ωB97M-V's solvation energy added: Hartree–Fock in quadruple zeta, MP2's correlation extrapolated from triple and quadruple zeta (both by PySCF), and Psi4's DLPNO-CCSD(T) less its local MP2 in triple zeta, with its normal cut-offs, but for a tight one on pairs and looser ones on triples. The bases are jun-cc-pV(n+d)Z for H, B to F and Al to Cl, cc-pwCVnZ for the d block, and aug-cc-pwCVnZ less its highest diffuse shell for the heavier p block, with core potentials from Cu on. The d block's outer cores and the heavier p block's d shells are correlated, and other cores are frozen. On 14 small reactions of ours, the local approximation was 0.014 eV (0.6% of their mean size) from canonical CCSD(T) on average, and at most 0.04 eV (3%), and bound every complex a little too weakly.", "water": "With outer waters, a water molecule's chemical potential is the step from (H₂O)₁₂ to (H₂O)₁₃, by the means of about 16 searches of each. Without them, it's that of one molecule in the continuum, at 55.34 mol/L.", "properties": "Charges, spins and Wiberg's bond orders are of ωB97M-V's orbitals in SMD, in intrinsic atomic orbitals that are built on the free atoms' Hartree–Fock orbitals. The frontier levels are that calculation's too, where the lowest empty one is often a diffuse state, and the dipole is about the centre of mass.", "tests": "Of 464 species that were searched again with twice the starts, 13 came out over 14 kJ/mol lower with outer waters, which is 2.5 powers of ten in a constant, and 13 as much higher. The largest fall was 25 kJ/mol. Of 925 searches of outer waters on ions that had several, 1 ended over 25 kJ/mol above their middle one, or the lower of two. Such a stray is left out, but wouldn't be noticed in a complex with a ligand, which nearly always has only one. In 189 reactions with no outer waters, ωB97M-V/def2-QZVPPD was 2.9 kJ/mol from the main method on average (4.2% of their free energies' mean size). In 189 reactions with no outer waters, ωB97M-V by Psi4 was 0.9 kJ/mol from the main method on average (1.3% of their free energies' mean size).", "runs": "The runs below include those on rival forms, whose warnings needn't apply to the forms that are used."}, "doubts": ["Some of these results are doubtful; see the notes after them."], "results": [{"model": "with 12 outer waters", "equation": "[Cu(C₂H₈N₂)(H₂O)]⁺ + C₂H₈N₂ ⇌ [Cu(C₂H₈N₂)₂]⁺ + H₂O", "known_error": "Against 553 binding constants that were measured, or follow from measured constants, ωB97M-V's values with 12 outer waters were 2.5 powers of ten off on average (50% of their mean size), with a mean error of +1.8. The other methods' average misses were: PBE0-D3(BJ) 3.3, r²SCAN-D4 2.9, CCSD(T) 2.5 (on 131). Between like-charged cases that differ only in the ion or the ligand, the 2741 changes were off by 67% of their measured mean size, and 92% of the 1754 of a power of ten or more had the right sign. Within one oxidation state, the 2708 changes were off by 67% of their measured mean size, and 92% of the 1736 of a power of ten or more had the right sign. The check of ωB97M-V, whose marks were 2 powers of ten, 50% and 85%, was missed. For the 172 with a ligand that we class, like this one, as binding by two donors, the mean error was +2.3, with a standard deviation of 1.8. For the 8 with this case's charges, the mean error was +0.3, with a standard deviation of 1.5. For the 5 with this ion, the mean error was −1.1, with a standard deviation of 1.3. For the 21 with this ligand, the mean error was +2.8, with a standard deviation of 1.6.", "scatter": "Independent searches of one solute's outer waters scatter by about 6 kJ/mol, which here is a standard deviation of about 1.5 in the value.", "log₁₀ K of binding": {"ωB97M-V": 7.1, "PBE0-D3(BJ)": 6.7, "r²SCAN-D4": 7.7, "CCSD(T)": 6.8}, "agreement": "The 4 methods agree in sign, and span 1.0, or 14% of ωB97M-V's value. They share the structures and the model of the water, whose errors aren't in that spread."}, {"model": "with no outer waters", "equation": "[Cu(C₂H₈N₂)(H₂O)]⁺ + C₂H₈N₂ ⇌ [Cu(C₂H₈N₂)₂]⁺ + H₂O", "known_error": "Against 553 binding constants that were measured, or follow from measured constants, ωB97M-V's values with no outer waters were 9.3 powers of ten off on average (185% of their mean size), with a mean error of +9.3. The other methods' average misses were: PBE0-D3(BJ) 10.0, r²SCAN-D4 10.1, LC-ωPBE-D3(BJ) 10.4, CCSD(T) 9.1 (on 188). Between like-charged cases that differ only in the ion or the ligand, the 2741 changes were off by 121% of their measured mean size, and 93% of the 1754 of a power of ten or more had the right sign. Within one oxidation state, the 2708 changes were off by 120% of their measured mean size, and 93% of the 1736 of a power of ten or more had the right sign. The check of ωB97M-V, whose marks were 2 powers of ten, 50% and 85%, was missed. For the 172 with a ligand that we class, like this one, as binding by two donors, the mean error was +9.8, with a standard deviation of 4.6. For the 8 with this case's charges, the mean error was +3.2, with a standard deviation of 1.3. For the 5 with this ion, the mean error was +1.9, with a standard deviation of 2.8. For the 21 with this ligand, the mean error was +5.5, with a standard deviation of 1.2.", "log₁₀ K of binding": {"ωB97M-V": 7.2, "PBE0-D3(BJ)": 7.8, "r²SCAN-D4": 8.4, "LC-ωPBE-D3(BJ)": 9.0, "CCSD(T)": 6.9}, "agreement": "The 5 methods agree in sign, and span 2.1, or 29% of ωB97M-V's value. They share the structures and the model of the water, whose errors aren't in that spread.", "in_another_continuum": {"ωB97M-V in C-PCM": 9.5}}], "free_energy's_parts_kJ_per_mol": {"ωB97M-V energy in a vacuum": -114.6, "ωB97M-V SMD solvation": 48.9, "B3LYP-D4 nuclear motion, with spin and symmetry": 24.5, "total with no outer waters": -41.2, "ωB97M-V change to the model with outer waters": 0.7, "total with 12 outer waters": -40.6}, "species": [{"species": "[Cu(C₂H₈N₂)(H₂O)]⁺", "spin": "singlet", "coordination_number": 3, "shape": "distorted trigonal planar", "bonds_to_the_centre": [{"donor": "amine N of C₂H₈N₂", "B3LYP-D4_lengths_Å": [2.081, 2.1], "ωB97M-V_bond_orders": [0.17, 0.16]}, {"donor": "H₂O", "B3LYP-D4_lengths_Å": [2.002], "ωB97M-V_bond_orders": [0.16]}], "ωB97M-V_charges_e": {"Cu": 0.72, "C₂H₈N₂": 0.19, "H₂O": 0.09}, "most_positive_proton": {"on": "O", "ωB97M-V_charge_e": 0.438, "B3LYP-D4_bond_length_Å": 0.971}, "ωB97M-V_levels_eV": {"highest filled": -8.299, "lowest empty": 0.581}, "ωB97M-V_dipole_D": 1.74, "ωB97M-V_SMD_solvation_energy_kJ_per_mol": -236.1, "CCSD_T1_diagnostic": 0.0146, "B3LYP-D4_zero_point_energy_kJ_per_mol": 362.5, "symmetry_number": 2, "searched": {"relaxations by the learned potential": 528, "constitutions ranked by DFT": 28, "forms that DFT began to relax": 13}, "other_forms": [{"form": "[Cu(C₂H₈N₂)(H₂O)₂]⁺", "spin": "singlet", "shape": "tetrahedral", "donors": {"amine N of C₂H₈N₂": 2, "H₂O": 2}, "free_energy_above_it_with_no_outer_waters_kJ_per_mol": {"ωB97M-V": 9.8, "PBE0-D3(BJ)": 10.9, "r²SCAN-D4": 7.3, "LC-ωPBE-D3(BJ)": 12.6}}, {"form": "[Cu(C₂H₈N₂)(H₂O)₂]⁺", "spin": "singlet", "shape": "T-shaped", "donors": {"amine N of C₂H₈N₂": 1, "H₂O": 2}, "free_energy_above_it_with_no_outer_waters_kJ_per_mol": {"ωB97M-V": 28.4, "PBE0-D3(BJ)": 23.3, "r²SCAN-D4": 19.6, "LC-ωPBE-D3(BJ)": 31.3}}], "forms_compared_with_outer_waters": {"about": "Each is from its own search, and as DFT left it. Their free energies are by ωB97M-V and the learned potential's vibrations, and are unsure by about 10 kJ/mol. ", "forms": [{"form": "[Cu(C₂H₈N₂)(H₂O)]⁺", "spin": "singlet", "shape": "T-shaped", "donors": {"amine N of C₂H₈N₂": 2, "H₂O": 1}, "free_energy_kJ_per_mol": 0}, {"form": "[Cu(C₂H₈N₂)(H₂O)₂]⁺", "spin": "singlet", "shape": "tetrahedral", "donors": {"amine N of C₂H₈N₂": 2, "H₂O": 2}, "free_energy_kJ_per_mol": 2}]}, "its_clusters_with_outer_waters": [{"hydrogen_bonds_given_to_the_outer_waters": 5, "hydrogen_bonds_taken_from_them": 1, "ωB97M-V_charge_on_them_e": 0.21, "B3LYP-D4_bonds_to_the_centre_Å": {"amine N of C₂H₈N₂": [2.006, 2.2], "H₂O": [1.985]}, "ωB97M-V_chemical_potential_less_that_with_no_outer_waters_kJ_per_mol": 8.3}]}, {"species": "C₂H₈N₂", "spin": "singlet", "most_positive_proton": {"on": "N", "ωB97M-V_charge_e": 0.289, "B3LYP-D4_bond_length_Å": 1.022}, "ωB97M-V_most_negative_donor's_charge_e": -0.72, "ωB97M-V_levels_eV": {"highest filled": -8.885, "lowest empty": 1.43}, "ωB97M-V_dipole_D": 0.48, "ωB97M-V_SMD_solvation_energy_kJ_per_mol": -39.3, "CCSD_T1_diagnostic": 0.0093, "B3LYP-D4_zero_point_energy_kJ_per_mol": 288.7, "symmetry_number": 2, "searched": {"relaxations by the learned potential": 132, "constitutions ranked by DFT": 1, "forms that DFT began to relax": 5}, "its_clusters_with_outer_waters": [{"hydrogen_bonds_given_to_the_outer_waters": 0, "hydrogen_bonds_taken_from_them": 2, "ωB97M-V_charge_on_them_e": -0.24, "ωB97M-V_chemical_potential_less_that_with_no_outer_waters_kJ_per_mol": 13.5}, {"hydrogen_bonds_given_to_the_outer_waters": 1, "hydrogen_bonds_taken_from_them": 2, "ωB97M-V_charge_on_them_e": -0.2, "ωB97M-V_chemical_potential_less_that_with_no_outer_waters_kJ_per_mol": 15.6}, {"hydrogen_bonds_given_to_the_outer_waters": 1, "hydrogen_bonds_taken_from_them": 2, "ωB97M-V_charge_on_them_e": -0.24, "ωB97M-V_chemical_potential_less_that_with_no_outer_waters_kJ_per_mol": 13.2}]}, {"species": "[Cu(C₂H₈N₂)₂]⁺", "spin": "singlet", "coordination_number": 4, "shape": "distorted tetrahedral", "bonds_to_the_centre": [{"donor": "amine N of C₂H₈N₂", "B3LYP-D4_lengths_Å": [2.14, 2.142, 2.151, 2.153], "ωB97M-V_bond_orders": [0.14, 0.14, 0.13, 0.13]}], "ωB97M-V_charges_e": {"Cu": 0.68, "C₂H₈N₂, on average": 0.16}, "most_positive_proton": {"on": "N", "ωB97M-V_charge_e": 0.318, "B3LYP-D4_bond_length_Å": 1.021}, "ωB97M-V_levels_eV": {"highest filled": -7.73, "lowest empty": 0.988}, "ωB97M-V_dipole_D": 0.04, "ωB97M-V_SMD_solvation_energy_kJ_per_mol": -195.7, "CCSD_T1_diagnostic": 0.0137, "B3LYP-D4_zero_point_energy_kJ_per_mol": 595.7, "symmetry_number": 4, "searched": {"relaxations by the learned potential": 528, "constitutions ranked by DFT": 24, "forms that DFT began to relax": 9}, "B3LYP-D4_harmonic_wavenumbers_cm⁻¹": "19 21 59 124 125 162 224 225 239 276 278 386 394 431 432 460 482 573 573 858 860 873 874 943 946 973 974 989 990 1060 1061 1097 1098 1105 1105 1267 1269 1297 1297 1334 1334 1386 1386 1415 1416 1455 1456 1462 1464 1592 1592 1594 1596 3025 3025 3034 3034 3080 3080 3095 3095 3491 3491 3491 3492 3562 3563 3563 3564", "B3LYP-D4_atoms_Å": "Cu 0.000 0.000 0.000; N 0.704 -0.584 -1.937; C 1.344 -1.899 -1.748; C 0.525 -2.755 -0.787; N 0.358 -2.060 0.503; H 1.357 0.070 -2.370; H -0.083 -0.667 -2.585; H 2.347 -1.731 -1.324; H 1.474 -2.443 -2.700; H 1.008 -3.741 -0.675; H -0.478 -2.926 -1.212; H 1.213 -2.142 1.058; H -0.379 -2.502 1.053; N 0.766 1.649 1.128; C -0.406 2.269 1.774; C -1.586 2.309 0.808; N -1.904 0.950 0.331; H 1.467 1.400 1.827; H 1.217 2.322 0.503; H -0.196 3.291 2.134; H -0.673 1.658 2.651; H -1.321 2.922 -0.068; H -2.446 2.793 1.302; H -2.428 0.441 1.046; H -2.512 0.993 -0.488", "its_clusters_with_outer_waters": [{"hydrogen_bonds_given_to_the_outer_waters": 2, "hydrogen_bonds_taken_from_them": 0, "ωB97M-V_charge_on_them_e": 0.0, "B3LYP-D4_bonds_to_the_centre_Å": {"amine N of C₂H₈N₂": [2.069, 2.119, 2.154, 2.199]}, "ωB97M-V_chemical_potential_less_that_with_no_outer_waters_kJ_per_mol": 14.0}], "the_first_cluster's_B3LYP-D4_atoms_Å": "Cu 0.000 0.000 0.000; N 0.489 -0.532 -1.992; C 0.792 -1.975 -1.993; C -0.121 -2.705 -1.012; N 0.019 -2.128 0.337; H 1.253 -0.012 -2.423; H -0.349 -0.355 -2.555; H 1.840 -2.108 -1.683; H 0.683 -2.423 -2.995; H 0.110 -3.784 -1.030; H -1.170 -2.586 -1.327; H 0.875 -2.472 0.776; H -0.748 -2.428 0.939; N 0.510 1.608 1.199; C -0.715 1.997 1.928; C -1.908 2.017 0.977; N -2.056 0.714 0.311; H 1.279 1.476 1.855; H 0.807 2.376 0.593; H -0.608 2.984 2.408; H -0.884 1.256 2.725; H -1.738 2.784 0.204; H -2.811 2.315 1.540; H -2.505 0.033 0.932; H -2.649 0.799 -0.515; O 3.169 3.722 0.377; H 3.427 3.012 1.016; H 2.413 4.193 0.791; O 0.975 5.119 1.434; H 0.164 4.759 1.042; H 0.879 4.937 2.383; O -1.191 -2.610 3.760; H -0.964 -3.519 3.514; H -0.369 -2.088 3.596; O 3.962 1.659 2.022; H 3.382 1.557 2.810; H 3.726 0.900 1.439; O -3.167 -1.564 2.119; H -3.457 -2.281 1.536; H -2.463 -1.969 2.680; O 2.264 2.557 -1.896; H 1.385 2.204 -1.690; H 2.571 2.981 -1.049; O 3.944 0.414 -2.162; H 3.327 1.191 -2.145; H 3.628 -0.148 -2.885; O 3.032 -2.473 2.109; H 3.831 -2.557 2.651; H 3.256 -1.811 1.413; O 0.990 -1.015 3.200; H 0.621 -0.649 2.376; H 1.746 -1.577 2.885; O 3.208 -0.414 0.323; H 2.240 -0.277 0.253; H 3.540 -0.216 -0.591; O -2.304 -0.371 -3.315; H -2.593 0.481 -3.678; H -2.819 -0.468 -2.499; O 2.253 1.240 4.203; H 1.760 0.437 3.909; H 1.574 1.923 4.310"}], "notes_on_the_results": {"doubts": ["C₂H₈N₂: In a cluster with outer waters: It has an imaginary wavenumber of 102i cm⁻¹, which was counted as real, so it may not be a minimum."]}, "run_times": ["a search by a learned potential (OrbMol-v2, with a cheap continuum), with single points by B3LYP-D4 in C-PCM water in PySCF, 3 runs (3 to 22 atoms): 18 to 247 s each on 8 vCPUs (AMD EPYC).", "relaxation of the likeliest forms by B3LYP-D4 in C-PCM water, in PySCF, 3 runs (22 to 28 atoms): 314 to 723 s each on 8 vCPUs (AMD EPYC, Intel Xeon).", "a search by a learned potential (OrbMol-v2, with a cheap continuum), with single points and forces by B3LYP-D4 in C-PCM water in PySCF, 2 runs (22 atoms): 330 to 340 s each on 8 vCPUs (AMD EPYC).", "relaxation of the likeliest forms by B3LYP-D4 in C-PCM water, in PySCF, 2 runs (3 to 12 atoms): 17 to 76 s each on 4 vCPUs (AMD EPYC).", "vibrations by B3LYP-D4 in C-PCM water, in PySCF, 2 runs (3 to 12 atoms): 5 to 132 s each on 4 vCPUs (AMD EPYC).", "def2-TZVPD single points in PySCF, in four functionals in SMD water, and in ωB97M-V also in C-PCM and a vacuum, 12 runs (3 to 25 atoms): 11 to 635 s each on 4 vCPUs (AMD EPYC, Intel Xeon).", "vibrations by B3LYP-D4 in C-PCM water, in PySCF, 4 runs (16 to 25 atoms): 169 to 589 s each on 16 vCPUs (AMD EPYC, Intel Xeon).", "a search of outer waters by a learned potential (OrbMol-v2, with a cheap continuum), 6 runs (48 to 61 atoms): 456 to 1,012 s each on 32 vCPUs (AMD EPYC, Intel Xeon).", "relaxation with outer waters by B3LYP-D4 in C-PCM water, in PySCF, 6 runs (48 to 61 atoms): 734 to 1,031 s each on 16 vCPUs (AMD EPYC, Intel Xeon).", "def2-TZVPD single points in PySCF, in three functionals in SMD water, 5 runs (48 to 55 atoms): 549 to 1,739 s each on 16 vCPUs (AMD EPYC, Intel Xeon).", "vibrations with outer waters by B3LYP-D4 in C-PCM water, in PySCF, 8 runs (48 to 61 atoms): 1,384 to 1,913 s each on 32 vCPUs (AMD EPYC, Intel Xeon).", "a search by a learned potential (OrbMol-v2, with a cheap continuum), with single points and forces by B3LYP-D4 in C-PCM water in PySCF, 2 runs (31 atoms): 470 to 712 s each on 16 vCPUs (AMD EPYC).", "def2-TZVPD single points in PySCF, in three functionals in SMD water (61 atoms): 985 s on 32 vCPUs (AMD EPYC)."]}